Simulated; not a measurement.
{"material": "amorphous Lu₀.₈B₀.₂O₁.₅ on GaN", "family": "amorphous insulators on GaN and silicon carbide", "design": {"channel": "GaN", "host": "Lu", "guest": "B", "share": 0.2, "nitrogen": 0}, "what": "one cell of amorphous Lu₀.₈B₀.₂O₁.₅", "formula": "Lu32B8O60", "method": "Quenched from the melt with the learned potential PET-MAD, which also gave the vibrations, and relaxed with its cell in r²SCAN (our DFT code). The gap with vibrations is from one snapshot, so its difference from the gap at rest is noisy. A gap is at Γ. It passes over one filled level for every 20 anions, and up to as many empty ones that are spread over fewer than ten atoms. The optical permittivity is from r²SCAN in VASP.", "check_against_measurements": {"summary": "Barriers for holes were compared with 18 photoemission values from three groups, mostly of simple oxides on GaN. A change of insulator within one group's values was 0.63 eV off, against 1.03 eV for predicting no change, but among the metal oxides alone it was hardly better than predicting no change. Barriers for electrons failed the same check (1.6 eV off, no better than no change), and oxynitrides, the interface's own dipole and the other properties are unchecked.", "properties": {"barrier for holes": {"bar": "missed, with an error in a change of 0.63 eV, where 0.5 was allowed and predicting no change gives 1.03", "least_change_taken_as_resolved": "0.65 eV"}}, "failed": {"barrier for electrons": "an error in a change of 1.63 eV, against a bar of 0.50 and 1.60 for predicting no change"}}, "known_limit": "Against 12 measured cases on GaN and SiC, ten of this method's conduction edges were within about 0.8 eV, as often high as low. MgO's was about 3 eV too low, and that of an oxide of Al and Ti 1.5 eV too high. So a change in the barrier for electrons between insulators was no better than predicting none.", "caveats": ["By our own rule, a cell is partly crystallised if its cations' strongest Bragg peak is over half a perfect crystal's. Glassy ones have 0.15 to 0.4 of it, and some lie between.", "The hybrid's gaps of these glasses can miss those of real films by about 2 eV either way. Silica's is 9.9 eV against a measured 8.9 (Afanas'ev and Stesmans, 2000), and MgO's barriers on GaN are 2.3 eV for holes and 0.1 for electrons, against a measured 1.2 and 2.8 (Supardan and colleagues, 2019)."], "quench_ps": 13.8, "partly_crystallised": false, "density_g_cm3": 8.157, "optical_permittivity_zz": 3.422, "gap_ev": {"r2scan": 4.092, "hse06": 5.272, "dielectric_dependent_pbe0": 6.403, "dielectric_dependent_pbe0_with_vibrations": 6.21}, "cations": {"B": {"anions_around": 3.0, "median_bond_angstrom": 1.382}, "Lu": {"anions_around": 6.312, "median_bond_angstrom": 2.238}}, "largest_force_left_ev_angstrom": 0.017, "structure_from_learned_potential": {"lattice_angstrom": [[11.071, 0.0, 0.0], [0.0, 11.071, 0.0], [0.0, 0.0, 11.071]], "sites_fractional": [["O", 0.7855, 0.0939, 0.8554], ["Lu", 0.3657, 0.3583, 0.1744], ["O", 0.6612, 0.9014, 0.0042], ["O", 0.2378, 0.3597, 0.4065], ["Lu", 0.1251, 0.9954, 0.8244], ["Lu", 0.0093, 0.7499, 0.9925], ["O", 0.0334, 0.0255, 0.6596], ["Lu", 0.3559, 0.5239, 0.4786], ["O", 0.2947, 0.9989, 0.9344], ["O", 0.3586, 0.2244, 0.0415], ["Lu", 0.3787, 0.2154, 0.4319], ["O", 0.3804, 0.5264, 0.0775], ["Lu", 0.957, 0.587, 0.7204], ["O", 0.779, 0.7577, 0.514], ["O", 0.4829, 0.3623, 0.5341], ["B", 0.5532, 0.8556, 0.9587], ["Lu", 0.0443, 0.9375, 0.2619], ["Lu", 0.8846, 0.0917, 0.561], ["O", 0.5631, 0.4067, 0.7792], ["Lu", 0.2051, 0.5065, 0.9693], ["O", 0.265, 0.4556, 0.6366], ["O", 0.6883, 0.6861, 0.2697], ["Lu", 0.4747, 0.545, 0.9028], ["B", 0.8112, 0.8193, 0.6161], ["O", 0.9541, 0.9411, 0.9396], ["O", 0.8655, 0.7612, 0.7121], ["O", 0.7989, 0.3157, 0.9724], ["O", 0.5076, 0.1548, 0.7674], ["O", 0.6246, 0.553, 0.0327], ["Lu", 0.6068, 0.3999, 0.387], ["Lu", 0.6167, 0.1067, 0.2316], ["O", 0.5548, 0.6663, 0.7466], ["B", 0.8774, 0.4466, 0.234], ["O", 0.0314, 0.1143, 0.1724], ["O", 0.094, 0.1561, 0.9276], ["O", 0.2678, 0.154, 0.2771], ["O", 0.4571, 0.4885, 0.3052], ["O", 0.7707, 0.1763, 0.133], ["O", 0.5153, 0.2541, 0.2964], ["Lu", 0.8046, 0.6023, 0.4004], ["Lu", 0.7628, 0.7986, 0.1377], ["Lu", 0.6846, 0.2467, 0.8063], ["B", 0.4964, 0.7251, 0.6548], ["O", 0.2097, 0.9185, 0.1476], ["O", 0.7601, 0.4393, 0.2715], ["O", 0.8212, 0.7207, 0.9665], ["Lu", 0.923, 0.1275, 0.997], ["O", 0.7071, 0.9306, 0.2915], ["Lu", 0.3444, 0.9412, 0.2925], ["Lu", 0.1809, 0.0293, 0.5394], ["O", 0.5396, 0.8311, 0.6062], ["O", 0.2702, 0.9219, 0.6806], ["O", 0.7935, 0.5083, 0.7767], ["O", 0.0939, 0.6665, 0.5906], ["O", 0.9468, 0.8022, 0.1729], ["O", 0.2769, 0.1937, 0.6118], ["O", 0.7296, 0.1057, 0.4084], ["Lu", 0.2902, 0.8066, 0.0012], ["B", 0.7813, 0.0018, 0.366], ["O", 0.393, 0.6774, 0.6044], ["O", 0.1979, 0.6166, 0.4036], ["O", 0.897, 0.9738, 0.3947], ["B", 0.8531, 0.3695, 0.5961], ["O", 0.781, 0.9385, 0.6376], ["O", 0.6051, 0.5917, 0.4751], ["Lu", 0.469, 0.0912, 0.9655], ["O", 0.7767, 0.4401, 0.5254], ["B", 0.7222, 0.2458, 0.0431], ["Lu", 0.5111, 0.6289, 0.1797], ["O", 0.6068, 0.2291, 0.0056], ["Lu", 0.647, 0.5226, 0.6581], ["O", 0.3338, 0.4087, 0.8722], ["O", 0.3119, 0.6532, 0.8706], ["O", 0.0288, 0.5685, 0.8911], ["Lu", 0.2365, 0.728, 0.7114], ["O", 0.471, 0.0178, 0.1528], ["O", 0.1422, 0.809, 0.8646], ["Lu", 0.3943, 0.3226, 0.7201], ["O", 0.9118, 0.5256, 0.143], ["Lu", 0.7893, 0.9024, 0.8442], ["O", 0.0518, 0.1795, 0.4682], ["O", 0.4092, 0.0275, 0.4726], ["O", 0.1743, 0.4004, 0.1527], ["O", 0.968, 0.4118, 0.6177], ["O", 0.992, 0.6468, 0.3986], ["Lu", 0.0955, 0.5619, 0.2369], ["Lu", 0.2133, 0.1087, 0.0756], ["Lu", 0.5961, 0.7883, 0.4187], ["Lu", 0.4494, 0.9912, 0.6704], ["O", 0.162, 0.6662, 0.0883], ["B", 0.0955, 0.6478, 0.4675], ["O", 0.9694, 0.4053, 0.3061], ["O", 0.5129, 0.9106, 0.8549], ["O", 0.4882, 0.7694, 0.021], ["O", 0.8093, 0.2623, 0.6419], ["Lu", 0.7993, 0.5244, 0.972], ["Lu", 0.0966, 0.2564, 0.2931], ["O", 0.1763, 0.9123, 0.3944], ["Lu", 0.1405, 0.3305, 0.5716], ["O", 0.4471, 0.7759, 0.3017]]}, "structure_after_r2scan": {"lattice_angstrom": [[11.294, -0.052, -0.075], [-0.052, 10.677, -0.028], [-0.075, -0.028, 11.219]], "sites_fractional": [["O", 0.7773, 0.0862, 0.865], ["Lu", 0.3607, 0.3608, 0.1978], ["O", 0.6634, 0.8671, 0.9782], ["O", 0.2435, 0.3599, 0.4186], ["Lu", 0.1121, 0.0033, 0.8273], ["Lu", 0.0299, 0.7391, 0.9853], ["O", 0.0402, 0.019, 0.656], ["Lu", 0.3507, 0.5348, 0.4801], ["O", 0.2785, 0.0289, 0.9242], ["O", 0.3426, 0.2447, 0.0501], ["Lu", 0.3803, 0.2119, 0.4377], ["O", 0.3984, 0.5166, 0.085], ["Lu", 0.9589, 0.5724, 0.7225], ["O", 0.7761, 0.7946, 0.4885], ["O", 0.4775, 0.3673, 0.5355], ["B", 0.5441, 0.8494, 0.9616], ["Lu", 0.0306, 0.929, 0.2486], ["Lu", 0.9025, 0.0827, 0.553], ["O", 0.5782, 0.42, 0.7813], ["Lu", 0.2244, 0.4973, 0.9796], ["O", 0.2648, 0.4741, 0.6427], ["O", 0.6833, 0.7131, 0.2739], ["Lu", 0.4855, 0.5534, 0.9134], ["B", 0.8005, 0.8153, 0.6043], ["O", 0.9552, 0.9344, 0.9432], ["O", 0.8159, 0.7151, 0.6835], ["O", 0.7809, 0.3074, 0.9703], ["O", 0.5138, 0.1633, 0.7714], ["O", 0.6462, 0.583, 0.0437], ["Lu", 0.605, 0.4081, 0.4012], ["Lu", 0.606, 0.1044, 0.2117], ["O", 0.554, 0.6805, 0.7593], ["B", 0.8696, 0.4418, 0.2408], ["O", 0.0297, 0.1193, 0.1779], ["O", 0.0677, 0.1676, 0.935], ["O", 0.272, 0.159, 0.2778], ["O", 0.4597, 0.4982, 0.3182], ["O", 0.7708, 0.2015, 0.1519], ["O", 0.5225, 0.2463, 0.312], ["Lu", 0.7977, 0.6177, 0.4032], ["Lu", 0.7723, 0.7662, 0.1153], ["Lu", 0.7003, 0.2508, 0.7946], ["B", 0.4985, 0.7376, 0.6651], ["O", 0.1995, 0.9249, 0.1352], ["O", 0.7564, 0.4489, 0.2846], ["O", 0.8489, 0.7019, 0.9383], ["Lu", 0.9078, 0.1207, 0.0149], ["O", 0.7952, 0.9534, 0.1929], ["Lu", 0.3293, 0.9456, 0.284], ["Lu", 0.1872, 0.0136, 0.5382], ["O", 0.5446, 0.849, 0.6209], ["O", 0.2668, 0.9081, 0.6813], ["O", 0.8089, 0.4686, 0.7822], ["O", 0.0832, 0.6655, 0.5962], ["O", 0.9622, 0.7569, 0.1705], ["O", 0.2866, 0.1882, 0.622], ["O", 0.675, 0.9921, 0.3613], ["Lu", 0.3012, 0.8301, 0.9888], ["B", 0.7879, 0.9774, 0.3138], ["O", 0.3992, 0.687, 0.6107], ["O", 0.1854, 0.6176, 0.4106], ["O", 0.8896, 0.9966, 0.3786], ["B", 0.8555, 0.3643, 0.5922], ["O", 0.8055, 0.934, 0.6502], ["O", 0.6157, 0.6058, 0.4888], ["Lu", 0.4512, 0.1167, 0.9623], ["O", 0.7806, 0.4474, 0.5349], ["B", 0.7133, 0.2508, 0.0569], ["Lu", 0.5125, 0.6413, 0.1894], ["O", 0.5962, 0.2266, 0.0383], ["Lu", 0.6709, 0.5518, 0.6727], ["O", 0.353, 0.4109, 0.8705], ["O", 0.3233, 0.6553, 0.8815], ["O", 0.0671, 0.5648, 0.8712], ["Lu", 0.2373, 0.7011, 0.7204], ["O", 0.4574, 0.0149, 0.1364], ["O", 0.15, 0.8133, 0.8621], ["Lu", 0.4103, 0.3339, 0.717], ["O", 0.9012, 0.5069, 0.1383], ["Lu", 0.7964, 0.8892, 0.8416], ["O", 0.0633, 0.177, 0.4744], ["O", 0.3924, 0.0169, 0.4753], ["O", 0.1742, 0.4066, 0.1689], ["O", 0.9719, 0.3985, 0.6154], ["O", 0.9835, 0.6534, 0.4058], ["Lu", 0.0794, 0.5802, 0.2341], ["Lu", 0.1979, 0.1248, 0.0738], ["Lu", 0.5861, 0.8141, 0.4278], ["Lu", 0.4322, 0.9979, 0.6809], ["O", 0.1752, 0.6615, 0.0878], ["B", 0.0854, 0.6489, 0.4737], ["O", 0.9628, 0.4029, 0.3102], ["O", 0.4782, 0.9163, 0.8793], ["O", 0.4834, 0.7645, 0.0315], ["O", 0.81, 0.2475, 0.6236], ["Lu", 0.7986, 0.5104, 0.9723], ["Lu", 0.0973, 0.2612, 0.3021], ["O", 0.1622, 0.9135, 0.3799], ["Lu", 0.1509, 0.329, 0.5819], ["O", 0.4413, 0.7846, 0.3078]]}, "run_times": ["r²SCAN and HSE06 on the channel's crystal in our DFT code (4 atoms): 11 s on 16 vCPUs (Intel Xeon).", "melt, quench and vibrations of the glass with PET-MAD, 6 runs (100 atoms): 1,889 to 2,321 s each on 4 vCPUs (AMD EPYC).", "r²SCAN relaxation of the glass in our DFT code, 6 runs (100 atoms): 210 to 1,220 s each on 16 vCPUs (AMD EPYC, Intel Xeon).", "levels of the glass in our DFT code, once with HSE06 and twice with dielectric-dependent PBE0, 6 runs (100 atoms): 489 to 1,561 s each on 16 vCPUs (Intel Xeon).", "melt and quench of the insulator on the channel with PET-MAD, 10 runs (287 atoms): 916 to 2,690 s each on 16 vCPUs (AMD EPYC, Intel Xeon).", "r²SCAN relaxation of the stack in our DFT code, 10 runs (377 atoms): 403 to 1,045 s each on 16 vCPUs (Intel Xeon)."]}